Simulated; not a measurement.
{"formula": "(NH4)2FeCl5·H2O", "space_group": "Pnma", "property": "orbital make-up of the electronic states", "method": {"name": "r²SCAN+U+rVV10 (U = 2.5 eV on Fe), with Löwdin's projections of the states", "program": "our DFT code", "known_error": "In our tests on eleven compounds of Cr to Ni, VASP's U, which acts on other orbitals than our DFT code's, gave the d states 1 to 9 points more of the valence edge, in one made the lowest empty state another band's, and moved the d states' centre up by up to 0.4 eV and the anion's p down by up to 0.6 in the five where those were compared, while another choice of orbitals often changes a share by 10 to 60% of itself."}, "notes": ["Our DFT code projects the states on free atoms' orbitals, made orthogonal by Löwdin's method, and our own script averages over energy, so counts and shares are approximate.", "A shell's centre is the mean energy of the middle 80% of its filled states, over all its element's atoms, and its marks are the means around their 10% and 90% points. Its count includes its share of the bonds, so a formally empty shell has one too.", "What a shell has below the lowest energy that is counted, as in the 2s bands of N, O and F, is left out, so its count can be short.", "Energies are from the valence-band top, and states are counted down to −12 eV. A shell may have gaps between its marks, so its centre is a mean and needn't be a level. Weight in a distant band can pull a mark far out, and the centre too.", "The U lowers the filled states of the shell that it acts on and raises the empty ones, so these figures depend on its size.", "The shares of the highest filled and the lowest empty state are means over any states that are degenerate with them. Those within 0.3 eV can differ, since a flatter band nearby can outweigh that state.", "The rest of the states lies in shells that aren't named, such as most elements' outer s, or in no orbital, as between the atoms. Most metals' empty p shells aren't projected on, so their neighbours' counts and shares take in part of that weight.", "The remaining notes are on the crystal's structure and ground state.", "In our tests on oxides, the gap in r²SCAN with a U missed measured ones by 0.5 eV on average, and was about as often too wide as too narrow.", "r²SCAN+U+rVV10 can choose the wrong magnetic order, or give one to a crystal that really has none."], "values": {"filled_shells": {"N 2p": {"electrons_per_atom": 4.2, "centre_eV": -7.57, "lower_mark_eV": -7.7, "upper_mark_eV": -7.0}, "H 1s": {"electrons_per_atom": 0.4, "centre_eV": -7.6, "lower_mark_eV": -8.1, "upper_mark_eV": -6.2}, "Fe 3d": {"electrons_per_atom": 5.7, "centre_eV": -5.84, "lower_mark_eV": -6.8, "upper_mark_eV": -1.9}, "O 2p": {"electrons_per_atom": 5.0, "centre_eV": -5.0, "lower_mark_eV": -8.3, "upper_mark_eV": -1.8}, "Cl 3p": {"electrons_per_atom": 5.6, "centre_eV": -1.51, "lower_mark_eV": -3.0, "upper_mark_eV": -0.5}}, "shares_within_0.3_eV_of_the_valence_band_top_percent": {"Cl 3p": 93, "Fe 3d": 5, "O 2p": 1, "the rest": 1}, "shares_within_0.3_eV_of_the_conduction_band_bottom_percent": {"Fe 3d": 86, "Cl 3p": 12, "O 2p": 1, "the rest": 1}, "shares_of_the_highest_filled_state_percent": {"Cl 3p": 93, "Fe 3d": 5, "O 2p": 1, "the rest": 1}, "shares_of_the_lowest_empty_state_percent": {"Fe 3d": 90, "Cl 3p": 8, "H 1s": 1, "the rest": 1}}, "structure": {"cell": {"a": 13.308, "b": 9.951, "c": 6.861}, "sites": [["N", "8d", 0.1387, 0.0076, 0.1706], ["H", "8d", 0.0355, 0.6708, 0.5502], ["H", "8d", 0.1116, 0.581, 0.1144], ["H", "8d", 0.1013, 0.0877, 0.1094], ["H", "8d", 0.1289, 0.4913, 0.3189], ["H", "8d", 0.2142, 0.0163, 0.1423], ["Fe", "4c", 0.1259, 0.25, 0.6771], ["O", "4c", 0.5043, 0.25, 1.0184], ["Cl", "4c", 0.006, 0.25, 0.9532], ["Cl", "4c", 0.2366, 0.25, 0.4172], ["Cl", "4c", 0.2562, 0.25, 0.8988], ["Cl", "8d", 0.1092, 0.0093, 0.6674]], "relaxed_in": "r²SCAN+U+rVV10 (U = 2.5 eV on Fe)", "starting_structure": "a measured one from the Crystallography Open Database"}, "ground_state": {"method": "r²SCAN+U+rVV10", "program": "our DFT code", "energy_above_hull_meV_per_atom": 0, "magnetic_order": "antiferromagnetic"}, "run_times": {"this_property": ["Our DFT code, r²SCAN+U+rVV10 single point with density of states (76 atoms, 36 k-points, 240-point k-mesh for the density of states, spin-polarised): 27 min on 16 vCPUs (Intel Xeon)."]}}